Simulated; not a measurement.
{"formula": "HgCdO2", "space_group": "C2/m", "property": "point defect", "of": {"defect": "F on O's site"}, "method": {"name": "r²SCAN supercell at one k-point, searched from several starting structures in PBEsol, relaxed in VASP, given its energies by single points in our DFT code, corrected for its size, and set against HSE06's band edges, with VASP's changes of energy in a larger supercell of 128 atoms", "program": "VASP 6.6.1 for the supercells' structures, with our DFT code for their energies, our DFT code for the band edges and the permittivity, and pydefect 0.10.1 for the correction", "known_error": "Twenty donors' levels were 0.15 eV from measured ones on average, but the seven deeper than 0.1 eV were 0.4 off and the worst 1.4; formation energies were 0.5 eV off for Schottky and Frenkel pairs, nearly all in halides, and a like calculation of neutral oxygen vacancies was 0.8 eV off; those tests had no larger supercell. All those tests but the oxygen vacancies' had VASP's energies for the supercells, and not our DFT code's. The cells weren't relaxed again in our DFT code, which would usually change the energies only slightly."}, "notes": ["Charges from +1 to −1 were calculated, in a supercell of 64 atoms whose images lie 10.5 Å apart. There, at one mean-value k-point, away from Γ, VASP relaxed 14 defect structures with PBEsol, and then, with r²SCAN, the best at each charge that the defect held. A relaxation stops, often at its first step in the second functional, once it is predicted to gain under 4 meV more in the first or 8 meV in the second, and that gain is counted. One that runs out of steps may have up to 50 meV left. The size correction (after Kumagai and Oba) uses a static permittivity of 7.7 to 10.9 by axis.", "Only the nearest neighbours are listed, so longer bonds may be left out.", "The remaining notes are on the crystal's structure and ground state.", "The gap of an oxide of Zn, Cd, In or tetravalent Sn in r²SCAN is often half the real one."], "caution": "Some of these results are doubtful; see the notes after them.", "structure": {"cell": {"a": 6.036, "b": 3.473, "c": 6.241, "beta": 99.71}, "sites": [["Hg", "2a", 0, 0, 0], ["Cd", "2d", 0, 0.5, 0.5], ["O", "4i", 0.1336, 0, 0.3123]], "relaxed_in": "r²SCAN", "starting_structure": "a calculated one from the Materials Project"}, "values": {"host_band_gap_eV": 1.93, "stable_charges": [1, 0], "further_charges_may_be_stable": true, "transition_levels": [{"charges": "+1/0", "above_valence_band_eV": null, "below_conduction_band_eV": null}], "formation_energy_with_fermi_level_at_valence_band_top_eV": {"+1": -0.49, "0": null, "-1": 3.26}, "formation_energy_with_fermi_level_in_mid_gap_eV": 0.48, "growth_for_these_energies": {"chemical_potentials_from_elements_at_0_K_eV": {"F": -2.94, "O": -0.9}, "in_equilibrium_with": ["elemental Hg", "solid CdO from the Materials Project", "solid Cd₄OF₆ from the Materials Project"]}, "unpaired_electrons": {"+1": 0, "0": 1}}, "ground_state": {"method": "r²SCAN", "program": "our DFT code", "energy_above_hull_meV_per_atom": 0, "magnetic_order": "none"}, "notes_on_the_results": {"notes": ["The perfect crystal gains by a distortion that a defect or a carrier set off in another calculation, so it is probably unstable at 0 K, and these numbers are for the undistorted form.", "Aligned by the mean electrostatic potential, HSE06's valence-band top lies 0.70 eV below r²SCAN's, and its conduction-band bottom 0.30 eV above r²SCAN's, whose gap is 0.93 eV with the supercell's settings. These values leave out spin–orbit coupling, which widens the ground state's gap by 0.04 eV. Unless it is said below, a deep level stays put while those edges move, so its depth changes by that edge's shift.", "The formation energies and levels are from single points in our DFT code with r²SCAN, at the same k-point, on the structures that VASP relaxed: the perfect cell's and the defect's at charges of +1, 0 and −1, and also as the trapped electron distorts it. The elements' energies are our DFT code's too, as the chemical potentials are. The structures, the spins, the orbitals that decide which states count, the changes in the larger supercell and the relaxation that follows a capture are VASP's. So are r²SCAN's own gap and band edges above.", "With r²SCAN, VASP also relaxed the states that are stable or nearly so in a larger supercell, of 128 atoms whose images lie 13.9 Å apart, and corrected them likewise. That changed their energies by 0.00 eV at +1, +0.04 eV at 0, +0.04 eV at 0 with the electron trapped and +0.11 eV at −1. The results include those changes, while the structures, the relaxation that follows a capture and any other state's energy are the first cell's. Counting from the valence-band top, the first cell alone gave (+1/0) at 1.58 eV. Not all of that is settled.", "It isn't known whether the defect can turn negative.", "At a charge of +1, it has 1 Hg at 2.04 Å and 3 Cd at 2.46 to 2.51 Å, where O had 1 Hg at 1.98 Å and 3 Cd at 2.32 Å. At a charge of 0 the defect has the localised electron. 31% of its orbital is on one Hg, with 22% on one O and 9% on one F nearby. The Hg's bond to O, of 1.95 Å, lengthens by 0.13 Å, and its bond to F, of 2.04 Å, lengthens by 0.23 Å.", "At a charge of −1 it or the atoms near it can rearrange, but the best such structure that was found misses being stable by 0.20 eV where it comes nearest: it has 2 Cd at 2.27 to 2.30 Å and 1 Hg at 2.44 Å, where O had 1 Hg at 1.98 Å and 3 Cd at 2.32 Å (of which 1 Cd is now 3.21 Å away), and lies 0.9 Å off the site, and one Hg atom has moved 0.7 Å off its site.", "By these energies the crystal can't form from O₂ at 1000 K and 1 bar (−1.10 eV for O), so the growth that needs the least of that gas is taken, whether or not it is the best.", "The following capture's numbers are only for information, and aren't settled, since the energy of one of its two charges isn't. At a charge of 0 the defect can capture a hole from the valence-band top, which frees 1.62 eV. The atoms then move, by 2.1 amu^½ Å in mass-weighted distance, and give 0.59 eV to phonons, so the emission peaks at 1.04 eV. Of that relaxation, 0.14 eV is the correction for the cell's size, mostly for the ions' polarisation beyond it. The motion and its forces are only those within the cell. By the forces that set off that motion, the phonons' mean energy is 47 meV, and so the Huang–Rhys factor is 12. That makes the band 0.39 eV wide at half its height in the cold, and 0.46 eV at 300 K. The two states' parabolas cross 0.46 eV up, which is the classical barrier to capture without light. Any error in HSE06's gap passes into these energies.", "At a charge of −1 the extra electrons spread widely from each of the search's usual starting structures that settled in PBEsol, whose conduction band lies too low. So four distorted starting structures were relaxed again at a k-point where that band lies 1.05 eV higher. The lowest structure that kept those electrons localised was relaxed in r²SCAN at the usual k-point, and kept them there too.", "At a charge of 0 the electron is loosely trapped. In our tests such ones came out up to 1.1 eV deeper than in HSE06, so that charge's energy and levels aren't settled.", "These numbers aren't settled, and are only for information. With the Fermi level at the valence-band top, the formation energy came out at 1.13 eV at a charge of 0. A localised carrier's energy is from an orbital of the distorted cell without it, and moves with its band edge from r²SCAN to HSE06. Counted from the valence-band top, the runs put the level (+1/0) at 1.62 eV.", "With the Fermi level less than 0.49 eV above the valence-band top its energy is below zero, so it would form until it had pushed the Fermi level back."]}, "run_times": {"this_property": ["Our DFT code, r²SCAN single point, 6 runs: from 7 s (4 atoms, 147 k-points) to 79 s (64 atoms, 1 k-point, spin-polarised) on 4 vCPUs, summing to 3.9 min.", "Our DFT code, HSE06 single point (4 atoms, 256 k-points): 23 s on 16 vCPUs (AMD EPYC).", "Our DFT code, r²SCAN single point with band energies, 2 runs (4 atoms, 288 k-points): 6 s (bands at 4 k-points) and 9 s (bands at 26 k-points) on 4 vCPUs.", "Our DFT code, r²SCAN DFPT Γ-point phonons, permittivity and Born charges with their ground state (4 atoms, 324 k-points, further k-points of its own for the field's response): 33 s on 16 vCPUs (Intel Xeon).", "pydefect, finite-size charge corrections, 21 runs: 2 to 3 s each on 4 vCPUs (AMD EPYC), summing to 55 s.", "Its runs, timed or not, include those on the perfect crystal, and any on an element, but not those behind its hull of competing phases."]}}